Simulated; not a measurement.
{"formula": "K2Cu3Zn(PO4)3F", "space_group": "P2_1/m", "property": "relaxed structure and formation energy", "method": {"name": "r²SCAN", "program": "dft", "known_error": "On oxides and halides in our tests, it missed measured formation enthalpies by 0.07 eV per atom and volumes by 1% on average. Its competing phases and elements may have used any of our builds. Put on one zero, their energies agreed within 0.13 meV per atom in nine of ten, but about one magnetic run in fifty ended in another state."}, "notes": ["A learned potential took the relaxation's first steps, and DFT finished it. No distortion of lower symmetry was looked for, except any that an order of spins or orbitals brings, so the crystal may be unstable against one.", "The hull is built from a list of measured and predicted phases of these elements, in the same method. Most of those were relaxed by a learned potential and then loosely by DFT, which in a few left the potential's cell as it was.", "In our tests the cohesive energies of 22 transition metals missed by 0.4 eV per atom on average, and a compound carries its elements' errors in proportion.", "A label such as K1 counts that element's sites, in the structure's order.", "Our list of phases has no other structure of this formula, so none was compared.", "r²SCAN can choose the wrong magnetic order, or give one to a crystal that really has none."], "caution": "Some of these results are doubtful; see the notes after them.", "structure": {"cell": {"a": 4.885, "b": 14.414, "c": 7.898, "beta": 90.09}, "sites": [["K", "2a", 0, 0, 0], ["K", "2e", 0.0523, 0.25, 0.3642], ["Cu", "2c", 0, 0, 0.5], ["Cu", "4f", 0.4315, 0.637, 0.3555], ["Zn", "2e", 0.5315, 0.25, 0.0475], ["P", "2e", 0.0267, 0.25, 0.8226], ["P", "4f", 0.4977, 0.5669, 0.7045], ["O", "2e", 0.3452, 0.25, 0.8283], ["O", "2e", 0.9197, 0.25, 1.0061], ["O", "4f", 0.064, 0.662, 0.2726], ["O", "4f", 0.1916, 0.5768, 0.6594], ["O", "4f", 0.331, 0.0791, 0.4637], ["O", "4f", 0.4158, 0.1408, 0.1694], ["O", "4f", 0.4405, 0.5285, 0.2184], ["F", "2e", 0.5609, 0.25, 0.5124]], "relaxed_in": "r²SCAN", "before_relaxation": {"source": "a measured one from the Crystallography Open Database", "space_group": "P2_1/m", "cell": {"a": 4.889, "b": 14.386, "c": 7.902, "beta": 90.13}, "sites": [["K", "2a", 0, 0, 0], ["K", "2e", 0.0466, 0.25, 0.3595], ["Cu", "2c", 0, 0, 0.5], ["Cu", "4f", 0.4418, 0.6381, 0.3548], ["Zn", "2e", 0.5297, 0.25, 0.0459], ["P", "2e", 0.0237, 0.25, 0.8174], ["P", "4f", 0.4973, 0.5667, 0.7059], ["O", "2e", 0.3432, 0.25, 0.8253], ["O", "2e", 0.9163, 0.25, 0.9997], ["O", "4f", 0.0659, 0.6622, 0.2774], ["O", "4f", 0.1934, 0.5771, 0.6577], ["O", "4f", 0.3289, 0.0789, 0.4589], ["O", "4f", 0.4182, 0.1401, 0.1664], ["O", "4f", 0.4451, 0.5292, 0.2189], ["F", "2e", 0.5513, 0.25, 0.5108]]}}, "values": {"formation_energy_eV_per_atom": -2.015, "energy_above_hull_meV_per_atom": 0, "cohesive_energy_eV_per_atom": 4.74, "band_gap_eV": 1.71, "gap_is_direct": false, "least_direct_gap_eV": 1.73, "density_g_per_cm3": 3.81, "volume_Å3_per_atom": 12.64, "magnetic_order": "antiferromagnetic", "kind_of_order_is_decided_in_this_method": true, "net_moment_μB_per_formula_unit": 0.0, "dimensions_of_bonding": 3, "is_polar": false, "nearest_neighbours_Å": {"P–O": 1.52, "Cu–O": 1.9, "Cu–F": 1.93, "Zn–O": 1.93, "K–F": 2.67, "K–O": 2.77}, "neighbours": {"K1": "10 O at 2.79 to 3.26 Å [2 more O at 3.63 Å]", "K2": "2 F at 2.67 and 2.74 Å and 9 O at 2.77 to 3.19 Å [2 more O at 3.81 Å]", "Cu1": "4 O (2 at 1.92 and 2 at 2.00 Å) [CuO₄ square]", "Cu2": "4 O (3 at 1.90 to 2.02 and 1 at 2.44 Å) and 1 F at 1.93 Å [1 more O at 2.81 Å]", "Zn": "4 O (3 at 1.93 and 1 at 1.95 Å) [ZnO₄ tetrahedron]", "P1 and P2": "4 O at 1.52 to 1.58 Å", "O1": "1 P at 1.56 Å, 1 Zn at 1.95 Å (P–O–Zn 119°) and 2 Cu at 2.44 Å", "O2": "1 P at 1.54 Å, 1 Zn at 1.93 Å (P–O–Zn 120°) and 1 K at 2.90 Å", "O3": "1 P at 1.54 Å, 1 Cu at 1.94 Å (P–O–Cu 126°) and 2 K at 3.19 Å", "O4": "1 P at 1.54 Å, 1 Cu at 1.92 Å (P–O–Cu 125°) and 2 K at 2.77 and 3.06 Å", "O5": "1 P at 1.58 Å, 2 Cu at 2.00 and 2.02 Å and 1 K at 2.92 Å", "O6": "1 P at 1.52 Å, 1 Zn at 1.93 Å (P–O–Zn 145°) and 2 K at 2.83 and 3.17 Å", "O7": "1 P at 1.53 Å, 1 Cu at 1.90 Å (P–O–Cu 121°) and 2 K at 2.79 and 3.26 Å", "F": "2 Cu at 1.93 Å (115° apart) and 2 K at 2.67 and 2.74 Å"}, "shortest_distances_of_other_pairs_Å": {"Cu–Cu": 3.11, "K–Zn": 3.43, "K–P": 3.48, "Cu–Zn": 3.58, "K–Cu": 3.63}, "lowest_mixture_of_other_formulas": [{"formula": "KCuPO4", "space_group": "Pbca", "share_of_atoms": 0.53, "formation_energy_eV_per_atom": -2.011, "structure_is_from": "the Materials Project"}, {"formula": "Cu3(PO4)2", "space_group": "P-1", "share_of_atoms": 0.197, "formation_energy_eV_per_atom": -1.667, "structure_is_from": "the Materials Project"}, {"formula": "CuZn2(PO4)2", "space_group": "P-1", "share_of_atoms": 0.197, "formation_energy_eV_per_atom": -1.995, "structure_is_from": "OQMD"}, {"formula": "KZnF3", "space_group": "Pm-3m", "share_of_atoms": 0.076, "formation_energy_eV_per_atom": -2.836, "structure_is_from": "the Materials Project"}], "energy_above_that_mixture_meV_per_atom": -13}, "measured": ["Measured at 293 K: a = 4.889 Å, b = 14.386 Å, c = 7.902 Å and β = 90.13° (Massa et al., European Journal of Solid State and Inorganic Chemistry, 1998; COD 4030911). The relaxed volume is 0.1% larger. In the measured cell, the relaxed fractional coordinates put every atom within 0.06 Å of its measured place.", "Measured: volume 12.63 Å³/atom (293 K, diffraction)."], "notes_on_the_results": {"notes": ["Through its 4 O, Cu1 shares corners with 2 Cu (Cu–O–Cu 127°) and 4 P. Through its 4 O and 1 F, Cu2 shares an edge with 1 Cu, and corners with 1 Cu (Cu–O–Cu 127°), 1 Zn and 4 P. Through its 4 O, Zn shares corners with 2 Cu and 4 P. Through its 4 O, P1 shares corners with 4 Cu and 2 Zn. Through its 4 O, P2 shares corners with 4 Cu and 1 Zn. That count leaves out K.", "The formation energy is relative to bcc K, fcc Cu, hcp Zn, black P (measured enthalpies usually start from red P or else from white P, which lies higher), O₂ molecules and F₂ molecules.", "The relaxed crystal is itself among the listed phases, one from the Materials Project, and the Materials Project or the COD lists a sample in its space group.", "The band gap is indirect, from the zone-boundary point k = (0.5, 0.5, −0.5) to the zone-boundary point k = (0.5, 0.5, 0). The least direct gap lies at the zone-boundary point k = (0.5, 0.5, −0.5). Here k is in the reciprocal axes of the conventional cell.", "Without a U, the gap in r²SCAN of a compound with moments on an open d shell can be several times too narrow."]}, "run_times": {"relaxation_and_ground_state": ["The learned potential PET-MAD, first guess at the structure, which DFT may not use (44 atoms): 18 s on 4 vCPUs (AMD EPYC).", "r²SCAN single point, 31 runs (spin-polarised): from 16 s (44 atoms, 20 k-points, light settings) to 49 s (44 atoms, 72 k-points) on 16 vCPUs (AMD EPYC), summing to 13 min.", "r²SCAN single point (44 atoms, 20 k-points, light settings): 27 s on 4 vCPUs (AMD EPYC).", "r²SCAN relaxation, 3 runs (44 atoms, 20 k-points, spin-polarised): from 37 s (6 steps) to 39 s (5 steps) on 16 vCPUs (AMD EPYC), summing to 1.9 min.", "r²SCAN single point with band energies, 2 runs (44 atoms, 72 k-points, spin-polarised): 69 s (bands at 21 k-points) and 1.7 min (bands at 53 k-points) on 16 vCPUs (AMD EPYC).", "Together these used 4.7 vCPU-hours."]}}